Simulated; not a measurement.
{"formula": "LaAg4Al2", "space_group": "I4/mmm", "property": "plasma frequency and Fermi velocity", "method": {"name": "r²SCAN", "program": "The DFT code and BoltzTraP2 26.3.1", "known_error": "In our tests on 28 metals, its plasma frequencies missed the measured ones by 13% in the median and were mostly too high, most of all in the magnets Fe and FeSn, at 1.7 and 2.6 times the measured."}, "notes": ["BoltzTraP2 interpolated the bands from 943 irreducible k-points. The sums over the Fermi surface are at 300 K, without spin–orbit coupling. The plasma frequency is Drude's, unscreened. All electrons are taken to have one mean free path λ, which isn't calculated. Correlations that make electrons heavier are left out."], "values": {"plasma_frequency_eV": 4.59, "rms_fermi_velocity_1e5_m_per_s": 6.21, "resistivity_times_mean_free_path_1e-16_ohm_m2": 15.6, "lowest_plasma_frequency_eV": 4.51, "highest_plasma_frequency_eV": 4.74, "resistivity_times_mean_free_path_along_best_axis_1e-16_ohm_m2": 14.4, "resistivity_times_mean_free_path_along_worst_axis_1e-16_ohm_m2": 16.3}, "structure": {"cell": {"a": 7.028, "c": 5.464}, "sites": [["La", "2a", 0, 0, 0], ["Ag", "8h", 0.3037, 0.3037, 0], ["Al", "4d", 0, 0.5, 0.25]], "relaxed_in": "r²SCAN", "starting_structure": "a calculated one from the Alexandria database"}, "ground_state": {"method": "r²SCAN", "program": "dft", "energy_above_hull_meV_per_atom": 44, "magnetic_order": "none"}, "notes_on_the_results": {"notes": ["The plasma frequency is 4.51 eV in the ab plane and 4.74 along c, with a root mean square of 4.59. On their own k-mesh, these sums have 0.40 states per eV and atom at the Fermi level.", "The resistivity times λ is 16.3 × 10⁻¹⁶ Ω m² in the ab plane and 14.4 along c, with a harmonic mean of 15.6."]}, "run_times": {"this_property": ["r²SCAN single point with band energies, 2 runs (7 atoms, 7×7×7 k-mesh): 12 s (bands at 75 k-points) and 16 s (bands at 150 k-points) on 4 vCPUs (AMD EPYC).", "r²SCAN single point with band energies, 5 runs (7 atoms, 7×7×7 k-mesh): from 9 s (bands at 405 k-points) to 12 s (bands at 943 k-points) on 16 vCPUs (AMD EPYC), summing to 52 s.", "BoltzTraP2, band interpolation and Boltzmann transport, 4 runs (7 atoms): from 6 s (3 bands, 75 irreducible k-points) to 11 s (4 bands, 943 irreducible k-points) on 4 vCPUs (Intel Xeon), summing to 33 s.", "Together these used 18 vCPU-minutes."]}}